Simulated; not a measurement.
{"formula": "BaV10S16", "space_group": "P-1", "property": "Bader charges", "method": {"name": "r²SCAN, with Bader's analysis of the density", "program": "our DFT code", "known_error": "In our tests on over 100 crystals, our DFT code's and VASP's mean charges of an element differed by 0.01 e in the median, and by about 0.3 e at most, in perchlorates, where our DFT code's match a calculation with all the electrons."}, "notes": ["Sites are numbered by element in the order of the structure's list, and are given only where an element's atoms differ by 0.05 e or more.", "A Bader charge is not an oxidation state: in a salt it's usually smaller, and in an alloy it also counts how the atoms share the space.", "Our own script averages the atoms' charges, and gives any maximum of the density on a bond between two like atoms of a non-metal or metalloid to those atoms.", "Electrons between the atoms, as in an electride, count as an atom's unless the density has a maximum there.", "The remaining notes are on the crystal's structure and ground state.", "r²SCAN can give a metal moments that are too large, or that the real one lacks, and can choose the wrong order.", "r²SCAN's large moments on V made several metals' volumes over 5% too large in our tests."], "caution": "The crystal's structure or ground state is in some doubt; see the notes after the results.", "values": {"mean_charges_e": {"Ba": 1.59, "V": 1.5, "S": -1.04}, "charges_of_unlike_sites_e": {"S1": -1.03, "S2": -1.07, "S3": -0.98, "S4": -1.11, "S5": -1.12, "S6": -0.97, "S7": -1.01, "S8": -1.02}, "mean_basin_volumes_Å3": {"Ba": 27.1, "V": 9.5, "S": 23.6}}, "structure": {"cell": {"a": 6.895, "b": 9.029, "c": 9.213, "alpha": 99.39, "beta": 112.05, "gamma": 100.11}, "sites": [["Ba", "1a", 0, 0, 0], ["V", "1b", 0, 0, 0.5], ["V", "1f", 0.5, 0, 0.5], ["V", "2i", 0.0331, 0.4269, 0.8503], ["V", "2i", 0.1769, 0.6928, 0.5186], ["V", "2i", 0.3253, 0.3028, 0.4818], ["V", "2i", 0.4686, 0.5797, 0.1493], ["S", "2i", 0.0505, 0.8336, 0.6839], ["S", "2i", 0.1277, 0.8479, 0.3337], ["S", "2i", 0.169, 0.6751, 0.01], ["S", "2i", 0.1988, 0.477, 0.6584], ["S", "2i", 0.2995, 0.5222, 0.3434], ["S", "2i", 0.3296, 0.3281, -0.0077], ["S", "2i", 0.3726, 0.1515, 0.6652], ["S", "2i", 0.4508, 0.1667, 0.3147]], "relaxed_in": "r²SCAN", "starting_structure": "a calculated one from the Materials Project"}, "ground_state": {"method": "r²SCAN", "program": "our DFT code", "energy_above_hull_meV_per_atom": 4, "magnetic_order": "ferrimagnetic", "kind_of_order_is_decided_in_this_method": false}, "notes_on_the_results": {"notes": ["The remaining notes are on the crystal's structure and ground state.", "The magnetic order is undecided, since the lowest states are too close to rank with confidence.", "Against the structure on which the magnetic orders were first compared, the lowest one's relaxation strains the crystal by up to 2.4% and shifts atoms by up to 0.12 Å.", "The ground state's bands, in r²SCAN, touch or overlap only slightly, and that functional can close a real gap."]}, "run_times": {"this_property": ["Our DFT code, r²SCAN single point with Bader charges (27 atoms, 210 k-points, spin-polarised): 4.7 min on 16 vCPUs (AMD EPYC)."]}}